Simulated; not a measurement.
{"subject": "Zn₂SnO₄ with Ge on 25% of the Sn sites (3.1×10²¹ cm⁻³)", "series": ["Dopants on 25% of the Sn sites of Zn₂SnO₄ (3.1×10²¹ cm⁻³)", "Ge on Sn in Zn₂SnO₄"], "host": {"name": "Zn₂SnO₄", "space_group": "P4_122", "conventional_vectors_ang": {"a": [6.133, 0.0, 0.0], "b": [0.0, 6.133, 0.0], "c": [0.0, 0.0, 8.615]}, "about": "Its lattice was relaxed beforehand in our DFT code, with r²SCAN. It's an inverse spinel with its octahedral Zn and Sn ordered.", "conduction_edge_at": "Γ", "valence_edge_at": "0.56 of the way from Γ to Z"}, "cell": {"about": "One neutral dopant in a periodic cell with the undoped lattice, so the dopants form an ordered array, all of them substitutional, with no pairs, clusters or compensating defects. It doesn't show whether so much can be dissolved, or how much of it would be active in a real sample. In particular, one neutral dopant can't form a negative DX centre by taking another's electron.", "formula": "Zn8Sn3O16Ge", "nearest_dopants_apart_ang": 6.1, "vectors_ang": [[6.133, 0.0, 0.0], [0.0, 6.133, 0.0], [0.0, 0.0, 8.615]]}, "structure": {"method": "r²SCAN in VASP 6.6.1 (our patched build), on a k-mesh of 4×4×4, shifted off Γ, with our own optimiser. PBEsol first relaxed 6 starts with no symmetry in a cell of 56 atoms: the dopant on its site, with its neighbours moved out or in, with a bond broken in either of two ways, and shaken. r²SCAN then relaxed the lowest few there, each with the symmetry that it nearly had, and the best once more with no symmetry and a bond stretched. The lowest, and up to three others that might be lower at this concentration, were then relaxed in this cell. A form with less symmetry is taken only if it's lower by about 0.03 eV. In r²SCAN, a dopant whose valence differs from the replaced atom's began with a moment, and unless one is given lost it, or was lower without it. A hybrid's own relaxation, which wasn't run, might trap a carrier that this leaves free.", "site": "Sn site, beside 6 O", "point_group": "2", "keeps_the_site's_symmetry": true, "dopant's_move_ang": 0.03, "bonds_ang": ["O 1.892", "O 1.892", "O 1.943", "O 1.943", "O 2.000", "O 2.000"], "the_replaced_atom's_bonds_ang": ["O 2.035", "O 2.035", "O 2.080", "O 2.080", "O 2.112", "O 2.112"], "atoms_near_the_dopant_ang": ["Ge 0.000 0.000 0.000", "O 1.388 -1.286 0.018", "O -1.388 -1.286 -0.018", "O 0.094 0.119 1.937", "O -0.094 0.119 -1.937", "O -1.399 1.428 -0.052", "O 1.399 1.428 0.052", "Zn 1.636 -1.452 2.116", "Zn -1.636 -1.452 -2.116"]}, "lattice_strain": {"method": "r²SCAN in VASP 6.6.1 (our patched build): the doped cell's stress, less the undoped cell's and corrected for the plane waves' cutoff and the forces left on its atoms, over the host's stiffness. This is the strain that would free the cell, to first order, averaged over the dopant's orientations. It includes the free carriers' own effect. The bands below are at the undoped lattice, and the gap's further change is the undoped host's under this strain, in r²SCAN.", "known_error": "Against measured lattices, for 17 dopants in Si, Ge, diamond, GaAs, GaSb and two oxides, the median error in the strain over the dopants' density was 0.25 Å³, or 9%, with every sign right, which passed our check. In those oxides, Nb's in SrTiO₃ was 1% too large, and Sn's in In₂O₃ 37% too small. It has no layered host.", "mean_linear_strain_percent": -0.84, "by_axis_percent": {"across c": -0.786, "along c": -0.947}, "linear_strain_over_the_dopants'_density_ang3": -2.72, "gap's_further_change_eV": 0.108}, "bands": {"method": "Each method is a self-consistent run in VASP 6.6.1 (our patched build) on the structure above, with a Gaussian smearing of 0.08 eV and no spin–orbit coupling. Our own script unfolds its orbitals by projecting them on the host's Bloch states. A doped cell's band edge is where most of the weight of the host's edge state has gone, so the dopant's own states may lie in the gap beyond it. Where the dopant splits degenerate states, an edge or valley is the mean of those that fold onto one k-point of the cell. Changes are from the same cell with no dopant, and an edge's own shift is against the mean potential at the cores of the host's atoms beyond the dopant's neighbours. A share on an atom is that of the weight within all the atoms' spheres. Carriers count as free where over half of their orbital (or 35%, if that gives a whole number of them) lies on the host's few states nearest the edge, or nearly all on its nearest dozen, and the edge itself holds some. Two filled orbitals that share one such state evenly count as one. The plane waves reach 430 eV, with the PAW files Ge_d_GW, O_GW, Sn_d and Zn_GW.", "known_error": "It missed our check on the differences between one host's dopants. In our tests on F in ZnO and Al in Si, a cutoff of 620 eV with finer grids moved the meta-GGAs' change of gap, Fermi level and mass by at most 1%. For Al in 54 atoms of Si, a finer k-mesh moved HSE06's by 3%, 1% and under 1%. The array's shape matters. For 147 dopants in two shapes of cell, scaled to one concentration, r²SCAN's change of gap differed by a median of 0.012 eV (28% of it), and for one in ten by over 0.04 eV, or more than its own size.", "HSE06, a screened hybrid": {"k_mesh": "3×3×3, through Γ", "spin": "It was run without spin.", "outcome": "It gives no free carriers.", "undoped_gap_eV": 3.228, "gap_change_eV": -0.052, "conduction_edge": {"shift_eV": -0.006, "weight_kept_percent": 99, "on_the_dopant_percent": 6.2}, "valence_edge": {"shift_eV": 0.046, "weight_kept_percent": 97, "on_the_dopant_percent": 0.1, "split_between": [{"shift_eV": 0.027, "weight_percent": 77}, {"shift_eV": 0.122, "weight_percent": 19}]}, "gap_between_the_cell's_filled_and_empty_bands_at_the_k_points_run_eV": 3.1, "conduction_band_at_the_level_that_one_electron_for_each_dopant_would_reach": {"slope_over_the_undoped_band's": 1.0, "with_only_the_seven_nearest_put_down_to_the_array": 1.0, "with_the_array's_own_slowing": 1.0, "weight_kept_percent": 98, "on_the_dopant_percent": 4.8, "mostly_in_its_shell": "s", "on_the_replaced_atom_when_undoped_percent": 6.1}, "notes": ["The cell's own gap is narrower than that between these edges, since other states lie between them."]}, "r²SCAN, a meta-GGA": {"k_mesh": "6×6×6, shifted off Γ", "spin": "It was run without spin.", "outcome": "It gives no free carriers.", "undoped_gap_eV": 2.006, "gap_change_eV": -0.054, "conduction_edge": {"shift_eV": -0.023, "weight_kept_percent": 99, "on_the_dopant_percent": 6.3}, "valence_edge": {"shift_eV": 0.031, "weight_kept_percent": 98, "on_the_dopant_percent": 0.1, "split_between": [{"shift_eV": -0.019, "weight_percent": 23}, {"shift_eV": 0.029, "weight_percent": 51}, {"shift_eV": 0.088, "weight_percent": 23}]}, "gap_between_the_cell's_filled_and_empty_bands_at_the_k_points_run_eV": 1.895, "conduction_band_at_the_level_that_one_electron_for_each_dopant_would_reach": {"slope_over_the_undoped_band's": 1.0, "with_only_the_seven_nearest_put_down_to_the_array": 1.0, "with_the_array's_own_slowing": 1.0, "weight_kept_percent": 98, "on_the_dopant_percent": 4.9, "mostly_in_its_shell": "s", "on_the_replaced_atom_when_undoped_percent": 5.5}, "notes": ["The cell's own gap is narrower than that between these edges, since other states lie between them."]}, "TASK, a meta-GGA made for band gaps": {"k_mesh": "6×6×6, shifted off Γ", "spin": "It was run without spin.", "outcome": "It gives no free carriers.", "undoped_gap_eV": 2.893, "gap_change_eV": -0.032, "conduction_edge": {"shift_eV": 0.0, "weight_kept_percent": 99, "on_the_dopant_percent": 6.6}, "valence_edge": {"shift_eV": 0.032, "weight_kept_percent": 98, "on_the_dopant_percent": 0.1, "split_between": [{"shift_eV": -0.03, "weight_percent": 20}, {"shift_eV": 0.028, "weight_percent": 51}, {"shift_eV": 0.09, "weight_percent": 26}]}, "gap_between_the_cell's_filled_and_empty_bands_at_the_k_points_run_eV": 2.803, "conduction_band_at_the_level_that_one_electron_for_each_dopant_would_reach": {"slope_over_the_undoped_band's": 1.01, "with_only_the_seven_nearest_put_down_to_the_array": 1.01, "with_the_array's_own_slowing": 1.0, "weight_kept_percent": 98, "on_the_dopant_percent": 5.2, "mostly_in_its_shell": "s", "on_the_replaced_atom_when_undoped_percent": 6.4}, "notes": ["The cell's own gap is narrower than that between these edges, since other states lie between them."]}, "LAK, a meta-GGA made for gaps and bonding": {"k_mesh": "6×6×6, shifted off Γ", "spin": "It was run without spin.", "outcome": "It gives no free carriers.", "undoped_gap_eV": 2.266, "gap_change_eV": -0.067, "conduction_edge": {"shift_eV": -0.034, "weight_kept_percent": 99, "on_the_dopant_percent": 6.3}, "valence_edge": {"shift_eV": 0.033, "weight_kept_percent": 98, "on_the_dopant_percent": 0.1, "split_between": [{"shift_eV": -0.021, "weight_percent": 22}, {"shift_eV": 0.03, "weight_percent": 51}, {"shift_eV": 0.088, "weight_percent": 24}]}, "gap_between_the_cell's_filled_and_empty_bands_at_the_k_points_run_eV": 2.143, "conduction_band_at_the_level_that_one_electron_for_each_dopant_would_reach": {"slope_over_the_undoped_band's": 1.0, "with_only_the_seven_nearest_put_down_to_the_array": 1.0, "with_the_array's_own_slowing": 1.0, "weight_kept_percent": 98, "on_the_dopant_percent": 4.9, "mostly_in_its_shell": "s", "on_the_replaced_atom_when_undoped_percent": 5.7}, "notes": ["The cell's own gap is narrower than that between these edges, since other states lie between them."]}, "agreement": "The methods agree on the number of free carriers. At the undoped lattice the gap narrows in HSE06, r²SCAN, TASK and LAK."}, "repeat_in_a_second_code": {"method": "This case was drawn to be run in PBEsol in both VASP and Quantum ESPRESSO 7.5 (PseudoDojo's norm-conserving potentials, at 90 Ry), on the same structure and k-points. That tests the programs and potentials, and not the functional or our unfolding, since both take VASP's weights. Nor are these strains predictions, as the atoms aren't at rest in PBEsol.", "gap_change_eV": {"VASP": -0.041, "Quantum ESPRESSO": -0.042, "difference_percent": -2}, "conduction_band's_slope_over_the_undoped_one's": {"VASP": 1.0, "Quantum ESPRESSO": 1.001, "difference_percent": 0}, "linear_strain_over_the_dopants'_density_ang3": {"VASP": -2.58, "Quantum ESPRESSO": -2.61, "difference_percent": -1}}, "run_times": ["PBEsol bands of the doped cell in Quantum ESPRESSO (28 atoms): 256 s on 32 vCPUs (AMD EPYC).", "PBEsol bands of the undoped cell in Quantum ESPRESSO (28 atoms): 215 s on 32 vCPUs (AMD EPYC)."]}